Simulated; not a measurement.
{"material": "ZrH on BeTe(001)", "family": "metallic compounds on III–V and II–VI semiconductors", "design": {"semiconductor": "BeTe", "face": "(001)", "contact": "ZrH"}, "name": "ZrH on BeTe(001)", "semiconductor": "BeTe", "semiconductor_face": "(001)", "contact": "ZrH", "contact_structure": "relaxed from COD 1540981", "contact_space_group": "P4_2/mmc", "spin": "none, so any magnetic order is left out", "terminating_element": null, "segregated_element": null, "method": "Periodic cells of alternating semiconductor and contact, each with two interfaces and its own orientation of the contact, which takes the strain. The learned potential PET-MAD chose each cell's endings and arrangement. Our DFT code then relaxed all but the semiconductor's middle in r²SCAN (PAW, 480 eV). A barrier joins r²SCAN's Fermi level to the bulk's HSE06 band edges through the electrostatic potential in that middle, with spin–orbit coupling in the valence edge. It and the interface energy are means of the cell's two interfaces. The interface energy is against the bulk semiconductor and the strained contact, whose strain energy is the learned potential's, at the chemical potentials given, which are in the middle of any range that is left free, and against the pure element for any added atoms. That with no reservoir has each cell at the potentials that favour it least, of those that the two crystals allow. A relaxation has settled once its forces are under 0.12 eV/Å and the next step promises under 0.03 eV, or once they are under 0.35 eV/Å and two steps have gained under 0.03 eV.", "check_against_measurements": {"summary": "This method failed its comparison with measurements on such contacts. Against 47 published barriers of cleanly laid contacts on III–V crystals, nearly all pure metals and two on an antimony-covered face, it was 0.30 eV off (root mean square), and 0.19 eV too low on average. The difference between two contacts on one crystal was 0.22 eV off, which is worse than the 0.17 eV of predicting none, though the difference between two semiconductors under one metal did beat that. These compounds, the ordered alloys and interface energies are unchecked. So these values are this method's, and aren't known to be a real contact's.", "properties": {}}, "notes": ["every interface is clean and at 0 K; the search lets the outer 3 to 4 Å of each crystal mix, which for a reactive metal can take up most or all of the contact, as that may be only 11 Å thick", "the search is short and can miss the lowest arrangement, and the barriers have no image lowering or band bending", "the k-mesh is shifted to leave out the zone's centre, so states at a band's very edge aren't sampled; a negative barrier means that the Fermi level lies in the band, and its size is rough", "VASP supplied the band edges' small steps from the k-mesh to the true extrema, and the spin–orbit shift", "the comparison with measurements above has no II–VI crystal; in a separate one, electron barriers on ZnS, ZnTe and CdTe were nearly 0.4 eV too low"], "caution": "Some of these results are doubtful; see the notes after them.", "electron_barrier_eV": 1.27, "hole_barrier_eV": 1.14, "hse06_band_gap_eV": 2.41, "interface_energy_J_per_m2": 0.09, "interface_energy_with_no_reservoir_J_per_m2": 0.72, "values_are": "means over the cells", "cells_without_a_result": 0, "barrier_standard_error_eV": 0.23, "barrier_standard_error_is": "from these cells' scatter", "chemical_potentials_against_the_elements_eV": {"Be": -0.47, "Te": -0.47, "Zr": -0.49, "H": -0.49}, "cells": [{"contact_face": "(101)", "contact_strains_percent": [2.2, -2.5], "area_angstrom2": 96.1, "formula": "H50Be48Te54Zr40", "electron_barrier_eV": 1.13, "hole_barrier_eV": 1.27, "interface_energy_J_per_m2": 0.02, "rough_electron_barriers_at_the_semiconductors_upper_and_lower_faces_from_the_field_in_its_middle_eV": [1.04, 1.23], "k_mesh": [4, 4, 1], "largest_force_eV_per_angstrom": 0.261, "relaxation_settled": true, "thickest_mixed_layer_angstrom": 0.0, "contact_atoms": 90, "contact_atoms_over_3.6_angstrom_from_the_semiconductors": 51, "structure_from_the_learned_potential": {"lattice_angstrom": [[4.002, 8.005, 0.0], [-8.005, 8.005, 0.0], [-3.262, 3.667, 35.708]], "species": ["H", "H", "H", "H", "H", "H", "H", "H", "H", "H", "H", "Zr", "Zr", "Zr", "Zr", "Zr", "Zr", "Zr", "Zr", "Zr", "Zr", "H", "H", "H", "Te", "Te", "Te", "Te", "Te", "Te", "Be", "Be", "Be", "Be", "Be", "Be", "Te", "Te", "Te", "Te", "Te", "Te", "Be", "Be", "Be", "Be", "Be", "Be", "Te", "Te", "Te", "Te", "Te", "Te", "Be", "Be", "Be", "Be", "Be", "Be", "Te", "Te", "Te", "Te", "Te", "Te", "Be", "Be", "Be", "Be", "Be", "Be", "Te", "Te", "Te", "Te", "Te", "Te", "Be", "Be", "Be", "Be", "Be", "Be", "Te", "Te", "Te", "Te", "Te", "Te", "Be", "Be", "Be", "Be", "Be", "Be", "Te", "Te", "Te", "Te", "Te", "Te", "Be", "Be", "Be", "Be", "Be", "Be", "Te", "Te", "Te", "Te", "Te", "Te", "Be", "Be", "Be", "Be", "Be", "Be", "Te", "Te", "Te", "Te", "Te", "Te", "H", "H", "H", "H", "H", "Zr", "Zr", "Zr", "Zr", "Zr", "Zr", "Zr", "Zr", "Zr", "Zr", "H", "H", "H", "H", "H", "H", "H", "H", "H", "H", "H", "H", "H", "H", "Zr", "Zr", "Zr", "Zr", "Zr", "Zr", "Zr", "Zr", "Zr", "Zr", "H", "H", "H", "H", "H", "H", "H", "H", "H", "H", "H", "H", "Zr", "Zr", "Zr", "Zr", "Zr", "Zr", "Zr", "Zr", "Zr", "Zr", "H", "H", "H", "H", "H"], "cartesian_positions_angstrom": [[-1.848, 12.016, -17.175], [-6.617, 7.177, -17.127], [-0.235, 5.595, -17.06], [-5.503, 10.873, -15.612], [-3.887, 4.469, -15.582], [1.211, 4.289, -14.286], [0.308, 7.452, -14.343], [-1.044, 1.922, -14.342], [-2.914, 8.263, -14.313], [-6.021, 9.038, -14.254], [-2.013, 5.186, -14.165], [1.079, 9.297, -13.957], [-2.991, 13.217, -13.838], [1.773, 6.159, -13.636], [-2.296, 10.182, -13.711], [0.106, 0.325, -13.637], [-4.686, 7.637, -13.586], [-3.849, 4.327, -13.53], [-5.501, 10.916, -13.546], [-0.608, 3.858, -13.456], [-1.501, 7.095, -13.407], [2.234, 8.017, -12.894], [-1.763, 11.97, -12.843], [-2.134, 3.776, -12.168], [-0.321, 9.675, -11.566], [0.29, 2.006, -11.344], [-4.067, 9.722, -11.336], [-4.058, 14.107, -11.351], [-3.99, 6.042, -11.225], [-0.027, 5.836, -11.201], [-1.368, 3.697, -10.87], [-2.052, 9.976, -9.914], [-6.038, 6.079, -9.856], [-5.914, 10.038, -9.754], [2.05, 6.067, -9.753], [-2.073, 6.146, -9.723], [-2.031, 12.013, -8.574], [1.988, 8.113, -8.577], [-1.994, 4.028, -8.56], [-5.954, 12.033, -8.448], [-6.029, 8.014, -8.426], [-1.994, 8.095, -8.401], [-0.044, 11.973, -7.126], [3.897, 8.004, -7.084], [0.096, 8.003, -7.075], [0.004, 4.01, -7.074], [-3.973, 12.017, -7.026], [-4.016, 8.002, -7.021], [-0.01, 2.007, -5.674], [-0.001, 6.001, -5.671], [0.006, 10.014, -5.678], [-3.999, 5.968, -5.69], [-4.0, 10.008, -5.648], [-3.997, 14.018, -5.658], [-2.001, 14.008, -4.245], [-6.004, 10.006, -4.245], [2.001, 6.004, -4.245], [-2.001, 2.001, -4.245], [-2.001, 6.004, -4.245], [-2.001, 10.006, -4.245], [-6.004, 8.005, -2.83], [-6.004, 12.007, -2.83], [2.001, 8.005, -2.83], [-2.001, 4.002, -2.83], [-2.001, 8.005, -2.83], [-2.001, 12.007, -2.83], [-4.002, 4.002, -1.415], [-4.002, 8.005, -1.415], [-4.002, 12.007, -1.415], [0.0, 0.0, -1.415], [0.0, 4.002, -1.415], [0.0, 8.005, -1.415], [-4.002, 6.004, 0.0], [-4.002, 10.006, 0.0], [-4.002, 14.008, 0.0], [0.0, 2.001, 0.0], [0.0, 6.004, 0.0], [0.0, 10.006, 0.0], [-2.001, 2.001, 1.415], [-2.001, 6.004, 1.415], [-2.001, 10.006, 1.415], [-6.004, 6.004, 1.415], [-6.004, 10.006, 1.415], [2.001, 6.004, 1.415], [-2.001, 4.002, 2.83], [-2.001, 8.005, 2.83], [-2.001, 12.007, 2.83], [-6.004, 8.005, 2.83], [-6.004, 12.007, 2.83], [2.001, 8.005, 2.83], [0.0, 0.0, 4.245], [0.0, 4.002, 4.245], [0.0, 8.005, 4.245], [-4.002, 4.002, 4.245], [-4.002, 8.005, 4.245], [-4.002, 12.007, 4.245], [0.007, 2.003, 5.666], [-0.007, 6.001, 5.673], [-0.014, 9.998, 5.664], [-3.992, 6.015, 5.668], [-4.007, 9.998, 5.666], [-4.001, 14.009, 5.679], [-2.009, 2.008, 7.036], [-5.986, 6.037, 7.063], [-2.018, 9.981, 7.072], [-5.995, 10.014, 7.07], [1.989, 5.978, 7.072], [-2.002, 6.008, 7.084], [-1.975, 12.022, 8.438], [2.0, 8.016, 8.443], [-2.0, 3.983, 8.495], [-6.012, 11.981, 8.526], [-5.984, 8.037, 8.537], [-2.018, 7.985, 8.554], [-3.942, 12.082, 9.821], [0.046, 7.964, 9.862], [0.003, 11.973, 9.856], [-0.023, 0.045, 9.84], [-0.032, 3.962, 9.918], [-4.01, 8.055, 9.998], [0.056, 5.958, 11.228], [-3.803, 10.17, 11.279], [-4.122, 14.108, 11.28], [-4.32, 5.876, 11.345], [-0.028, 10.014, 11.335], [-0.279, 1.898, 11.424], [-2.353, 7.94, 13.009], [1.667, 3.925, 12.989], [-5.523, 8.729, 13.092], [-1.572, 4.82, 13.28], [0.859, 7.336, 13.371], [-2.554, 13.028, 13.457], [2.115, 5.828, 13.596], [-1.845, 9.815, 13.65], [1.541, 9.181, 13.628], [-3.407, 4.205, 13.689], [-7.354, 8.165, 13.674], [-4.175, 7.403, 13.815], [-5.057, 10.584, 13.828], [-0.984, 6.664, 13.872], [-0.186, 3.52, 13.879], [-4.403, 12.504, 14.28], [-1.284, 11.66, 14.322], [2.789, 7.69, 14.338], [-6.046, 6.78, 14.395], [-3.622, 9.263, 14.5], [-0.414, 8.61, 14.429], [-2.844, 6.036, 14.519], [-6.886, 10.007, 14.498], [-2.552, 13.046, 15.621], [1.475, 9.07, 15.691], [-3.33, 4.244, 15.737], [-4.104, 7.414, 15.846], [-4.939, 10.61, 15.864], [2.265, 5.842, 15.677], [-2.689, 6.076, 16.591], [-3.544, 9.266, 16.593], [-4.389, 12.493, 16.488], [2.835, 7.695, 16.441], [-1.956, 2.892, 16.467], [-0.38, 8.532, 16.499], [-1.189, 11.674, 16.451], [-5.992, 6.912, 16.505], [-6.791, 10.05, 16.56], [0.455, 5.223, 16.495], [-2.17, 7.918, 17.281], [-3.02, 11.148, 17.198], [-3.836, 14.346, 17.181], [-0.633, 1.498, 17.233], [-1.377, 4.701, 17.272], [-4.603, 5.532, 17.169], [0.989, 7.135, 17.184], [-0.288, 8.472, 18.577], [-1.088, 11.705, 18.526], [-5.86, 6.913, 18.557], [-6.632, 10.057, 18.604], [0.539, 5.226, 18.576], [-4.49, 5.548, 19.243], [-5.32, 8.718, 19.359], [1.914, 3.891, 19.277], [1.048, 7.089, 19.275], [0.236, 10.328, 19.265], [-2.104, 7.927, 19.339], [-2.933, 11.161, 19.261], [-3.711, 14.299, 19.269], [-0.462, 1.518, 19.333], [-1.291, 4.675, 19.322], [-3.943, 7.383, 20.107], [-4.751, 10.575, 20.161], [2.434, 5.765, 19.973], [1.63, 8.949, 19.894], [-3.154, 4.16, 20.013]]}, "structure_relaxed_in_r2scan": {"lattice_angstrom": [[4.002, 8.005, 0.0], [-8.005, 8.005, 0.0], [-3.175, 3.563, 35.652]], "species": ["H", "H", "H", "H", "H", "H", "H", "H", "H", "H", "H", "Zr", "Zr", "Zr", "Zr", "Zr", "Zr", "Zr", "Zr", "Zr", "Zr", "H", "H", "H", "Te", "Te", "Te", "Te", "Te", "Te", "Be", "Be", "Be", "Be", "Be", "Be", "Te", "Te", "Te", "Te", "Te", "Te", "Be", "Be", "Be", "Be", "Be", "Be", "Te", "Te", "Te", "Te", "Te", "Te", "Be", "Be", "Be", "Be", "Be", "Be", "Te", "Te", "Te", "Te", "Te", "Te", "Be", "Be", "Be", "Be", "Be", "Be", "Te", "Te", "Te", "Te", "Te", "Te", "Be", "Be", "Be", "Be", "Be", "Be", "Te", "Te", "Te", "Te", "Te", "Te", "Be", "Be", "Be", "Be", "Be", "Be", "Te", "Te", "Te", "Te", "Te", "Te", "Be", "Be", "Be", "Be", "Be", "Be", "Te", "Te", "Te", "Te", "Te", "Te", "Be", "Be", "Be", "Be", "Be", "Be", "Te", "Te", "Te", "Te", "Te", "Te", "H", "H", "H", "H", "H", "Zr", "Zr", "Zr", "Zr", "Zr", "Zr", "Zr", "Zr", "Zr", "Zr", "H", "H", "H", "H", "H", "H", "H", "H", "H", "H", "H", "H", "H", "H", "Zr", "Zr", "Zr", "Zr", "Zr", "Zr", "Zr", "Zr", "Zr", "Zr", "H", "H", "H", "H", "H", "H", "H", "H", "H", "H", "H", "H", "Zr", "Zr", "Zr", "Zr", "Zr", "Zr", "Zr", "Zr", "Zr", "Zr", "H", "H", "H", "H", "H"], "cartesian_positions_angstrom": [[-1.902, 12.093, -17.131], [-6.726, 7.248, -17.083], [-0.309, 5.654, -17.036], [-5.566, 10.915, -15.594], [-3.976, 4.558, -15.545], [1.147, 4.272, -14.317], [0.308, 7.427, -14.317], [-1.031, 1.953, -14.304], [-2.889, 8.264, -14.285], [-6.016, 9.009, -14.268], [-2.063, 5.164, -14.124], [1.098, 9.279, -14.023], [-3.217, 13.108, -13.839], [1.768, 6.074, -13.605], [-2.311, 10.159, -13.707], [0.114, 0.334, -13.647], [-4.652, 7.597, -13.568], [-3.872, 4.285, -13.499], [-5.556, 10.924, -13.531], [-0.629, 3.885, -13.415], [-1.489, 7.04, -13.389], [2.23, 7.982, -12.95], [-1.81, 11.967, -12.907], [-2.192, 3.674, -12.153], [-0.353, 9.552, -11.599], [0.272, 1.993, -11.348], [-4.082, 9.76, -11.335], [-3.971, 14.208, -11.316], [-3.951, 6.033, -11.205], [-0.02, 5.821, -11.185], [-1.412, 3.658, -10.876], [-2.055, 9.972, -9.952], [-6.005, 6.089, -9.849], [-5.929, 10.031, -9.774], [2.078, 6.08, -9.802], [-2.036, 6.145, -9.721], [-2.017, 12.006, -8.569], [1.986, 8.096, -8.538], [-1.989, 4.028, -8.542], [-5.947, 12.04, -8.46], [-6.015, 8.026, -8.406], [-1.997, 8.1, -8.396], [-0.036, 11.977, -7.126], [3.913, 7.998, -7.082], [0.081, 8.004, -7.072], [0.019, 4.014, -7.086], [-3.968, 12.014, -7.05], [-4.009, 8.012, -7.02], [-0.008, 2.006, -5.667], [-0.002, 6.003, -5.658], [0.008, 10.012, -5.663], [-3.999, 5.975, -5.674], [-3.999, 10.017, -5.636], [-3.994, 14.012, -5.648], [-2.001, 14.008, -4.245], [-6.004, 10.006, -4.245], [2.001, 6.004, -4.245], [-2.001, 2.001, -4.245], [-2.001, 6.004, -4.245], [-2.001, 10.006, -4.245], [-6.004, 8.005, -2.83], [-6.004, 12.007, -2.83], [2.001, 8.005, -2.83], [-2.001, 4.002, -2.83], [-2.001, 8.005, -2.83], [-2.001, 12.007, -2.83], [-4.002, 4.002, -1.415], [-4.002, 8.005, -1.415], [-4.002, 12.007, -1.415], [0.0, 0.0, -1.415], [0.0, 4.002, -1.415], [0.0, 8.005, -1.415], [-4.002, 6.004, 0.0], [-4.002, 10.006, 0.0], [-4.002, 14.008, 0.0], [0.0, 2.001, 0.0], [0.0, 6.004, 0.0], [0.0, 10.006, 0.0], [-2.001, 2.001, 1.415], [-2.001, 6.004, 1.415], [-2.001, 10.006, 1.415], [-6.004, 6.004, 1.415], [-6.004, 10.006, 1.415], [2.001, 6.004, 1.415], [-2.001, 4.002, 2.83], [-2.001, 8.005, 2.83], [-2.001, 12.007, 2.83], [-6.004, 8.005, 2.83], [-6.004, 12.007, 2.83], [2.001, 8.005, 2.83], [0.0, 0.0, 4.245], [0.0, 4.002, 4.245], [0.0, 8.005, 4.245], [-4.002, 4.002, 4.245], [-4.002, 8.005, 4.245], [-4.002, 12.007, 4.245], [0.007, 2.005, 5.657], [-0.006, 6.001, 5.667], [-0.016, 10.0, 5.657], [-3.995, 6.012, 5.66], [-4.006, 10.0, 5.66], [-4.003, 14.007, 5.669], [-2.008, 2.005, 7.04], [-5.989, 6.033, 7.069], [-2.017, 9.982, 7.081], [-5.996, 10.013, 7.08], [1.992, 5.98, 7.081], [-2.004, 6.0, 7.09], [-1.992, 12.023, 8.438], [2.015, 8.018, 8.44], [-2.016, 3.978, 8.486], [-6.022, 11.981, 8.526], [-5.992, 8.036, 8.531], [-2.008, 7.979, 8.543], [-3.961, 12.087, 9.852], [0.06, 7.951, 9.87], [-0.011, 11.959, 9.873], [-0.019, 0.04, 9.88], [-0.058, 3.95, 9.939], [-4.008, 8.052, 9.989], [0.056, 5.947, 11.223], [-3.823, 10.165, 11.292], [-4.14, 14.117, 11.314], [-4.341, 5.884, 11.341], [-0.048, 9.989, 11.322], [-0.277, 1.907, 11.454], [-2.364, 7.962, 13.0], [1.67, 3.954, 13.039], [-5.553, 8.77, 13.108], [-1.578, 4.83, 13.191], [0.859, 7.382, 13.283], [-2.529, 13.036, 13.454], [2.096, 5.858, 13.615], [-1.852, 9.878, 13.616], [1.5, 9.242, 13.647], [-3.417, 4.188, 13.627], [-7.378, 8.165, 13.7], [-4.206, 7.424, 13.791], [-5.035, 10.642, 13.841], [-0.986, 6.691, 13.876], [-0.235, 3.541, 13.913], [-4.401, 12.551, 14.288], [-1.259, 11.686, 14.335], [2.75, 7.72, 14.321], [-6.046, 6.815, 14.397], [-3.626, 9.303, 14.468], [-0.405, 8.649, 14.393], [-2.885, 6.032, 14.444], [-6.898, 10.038, 14.478], [-2.549, 13.051, 15.598], [1.465, 9.09, 15.711], [-3.341, 4.243, 15.702], [-4.118, 7.417, 15.829], [-4.924, 10.64, 15.872], [2.281, 5.872, 15.707], [-2.707, 6.07, 16.533], [-3.555, 9.281, 16.554], [-4.4, 12.513, 16.517], [2.857, 7.737, 16.431], [-1.975, 2.911, 16.466], [-0.395, 8.57, 16.465], [-1.188, 11.668, 16.426], [-6.004, 6.931, 16.481], [-6.788, 10.072, 16.562], [0.446, 5.249, 16.433], [-2.172, 7.925, 17.238], [-3.014, 11.155, 17.188], [-3.822, 14.367, 17.185], [-0.627, 1.534, 17.24], [-1.374, 4.71, 17.24], [-4.606, 5.532, 17.151], [0.989, 7.166, 17.129], [-0.27, 8.459, 18.528], [-1.085, 11.7, 18.491], [-5.865, 6.872, 18.548], [-6.656, 9.992, 18.606], [0.557, 5.196, 18.521], [-4.435, 5.529, 19.22], [-5.303, 8.669, 19.367], [1.925, 3.839, 19.231], [1.084, 7.054, 19.212], [0.204, 10.331, 19.285], [-2.078, 7.885, 19.299], [-2.914, 11.135, 19.25], [-3.699, 14.25, 19.291], [-0.488, 1.507, 19.346], [-1.248, 4.629, 19.282], [-3.898, 7.349, 20.081], [-4.723, 10.523, 20.115], [2.433, 5.689, 19.929], [1.602, 8.936, 19.837], [-3.104, 4.136, 19.974]]}}, {"contact_face": "(101)", "contact_strains_percent": [6.6, -2.6], "area_angstrom2": 80.1, "formula": "H39Be40Te45Zr32", "electron_barrier_eV": 0.96, "hole_barrier_eV": 1.45, "interface_energy_J_per_m2": 0.02, "k_mesh": [4, 4, 1], "largest_force_eV_per_angstrom": 0.118, "relaxation_settled": true, "thickest_mixed_layer_angstrom": 0.0, "contact_atoms": 71, "contact_atoms_over_3.6_angstrom_from_the_semiconductors": 39, "structure_from_the_learned_potential": {"lattice_angstrom": [[4.002, 8.005, 0.0], [-8.005, 4.002, 0.0], [0.219, 0.79, 35.423]], "species": ["H", "H", "H", "H", "H", "H", "H", "H", "Zr", "Zr", "Zr", "Zr", "Zr", "Zr", "Zr", "Zr", "H", "H", "H", "H", "Te", "Te", "Te", "Te", "Te", "Be", "Be", "Be", "Be", "Be", "Te", "Te", "Te", "Te", "Te", "Be", "Be", "Be", "Be", "Be", "Te", "Te", "Te", "Te", "Te", "Be", "Be", "Be", "Be", "Be", "Te", "Te", "Te", "Te", "Te", "Be", "Be", "Be", "Be", "Be", "Te", "Te", "Te", "Te", "Te", "Be", "Be", "Be", "Be", "Be", "Te", "Te", "Te", "Te", "Te", "Be", "Be", "Be", "Be", "Be", "Te", "Te", "Te", "Te", "Te", "Be", "Be", "Be", "Be", "Be", "Te", "Te", "Te", "Te", "Te", "Be", "Be", "Be", "Be", "Be", "Te", "Te", "Te", "Te", "Te", "H", "H", "H", "Zr", "Zr", "Zr", "Zr", "Zr", "Zr", "Zr", "Zr", "H", "H", "H", "H", "H", "H", "H", "H", "H", "Zr", "Zr", "Zr", "Zr", "Zr", "Zr", "Zr", "Zr", "H", "H", "H", "H", "H", "H", "H", "H", "H", "H", "H", "Zr", "Zr", "Zr", "Zr", "Zr", "Zr", "Zr", "Zr", "H", "H", "H", "H"], "cartesian_positions_angstrom": [[0.955, 6.67, -15.75], [-2.038, 5.725, -15.637], [-5.01, 4.71, -15.569], [0.217, 8.76, -14.346], [-0.662, 1.778, -14.306], [-2.737, 7.698, -14.25], [-6.263, 3.229, -14.176], [-5.751, 6.661, -14.143], [0.888, 6.861, -13.76], [-2.562, 2.32, -13.758], [3.865, 7.869, -13.612], [-4.594, 8.298, -13.626], [0.387, 3.496, -13.604], [-2.036, 5.79, -13.635], [-5.027, 4.711, -13.522], [-1.644, 9.322, -13.6], [1.631, 5.016, -13.296], [-0.987, 7.492, -13.114], [-1.527, 3.892, -13.071], [1.99, 8.413, -12.95], [-3.982, 10.034, -11.371], [-4.011, 6.335, -11.35], [0.094, 1.772, -11.293], [-4.116, 2.498, -11.336], [0.024, 5.648, -11.234], [-1.969, 2.038, -9.953], [-1.981, 6.005, -9.913], [-2.029, 10.027, -9.885], [2.01, 5.946, -9.862], [-5.979, 5.981, -9.828], [1.969, 8.016, -8.568], [-1.968, 8.011, -8.53], [-2.017, 4.002, -8.511], [-5.976, 7.983, -8.453], [-6.005, 3.995, -8.454], [0.01, 8.008, -7.08], [3.967, 8.022, -7.083], [-0.008, 4.01, -7.066], [-3.967, 8.001, -7.062], [-3.996, 3.983, -7.048], [0.006, 9.992, -5.664], [-3.99, 5.997, -5.668], [-4.004, 10.013, -5.681], [-0.011, 2.005, -5.674], [0.001, 6.01, -5.677], [2.001, 6.004, -4.245], [-2.001, 2.001, -4.245], [-2.001, 6.004, -4.245], [-2.001, 10.006, -4.245], [-6.004, 6.004, -4.245], [2.001, 8.005, -2.83], [-2.001, 4.002, -2.83], [-2.001, 8.005, -2.83], [-6.004, 4.002, -2.83], [-6.004, 8.005, -2.83], [-4.002, 8.005, -1.415], [0.0, 0.0, -1.415], [0.0, 4.002, -1.415], [0.0, 8.005, -1.415], [-4.002, 4.002, -1.415], [-4.002, 10.006, 0.0], [0.0, 2.001, 0.0], [0.0, 6.004, 0.0], [0.0, 10.006, 0.0], [-4.002, 6.004, 0.0], [-2.001, 6.004, 1.415], [-2.001, 10.006, 1.415], [-6.004, 6.004, 1.415], [2.001, 6.004, 1.415], [-2.001, 2.001, 1.415], [-2.001, 8.005, 2.83], [-6.004, 4.002, 2.83], [-6.004, 8.005, 2.83], [2.001, 8.005, 2.83], [-2.001, 4.002, 2.83], [0.0, 4.002, 4.245], [0.0, 8.005, 4.245], [-4.002, 4.002, 4.245], [-4.002, 8.005, 4.245], [4.002, 8.005, 4.245], [-0.012, 6.006, 5.672], [-0.009, 10.008, 5.669], [-4.001, 6.0, 5.671], [-3.991, 10.0, 5.668], [0.003, 2.002, 5.671], [2.003, 5.987, 7.039], [-2.012, 2.006, 7.051], [-5.997, 5.993, 7.069], [-2.014, 6.024, 7.085], [-1.998, 10.014, 7.088], [2.014, 7.981, 8.445], [-2.013, 4.001, 8.482], [-5.99, 7.997, 8.488], [-2.005, 8.028, 8.538], [-6.001, 4.015, 8.538], [0.06, 7.952, 9.859], [0.012, 3.925, 9.834], [-0.024, 0.02, 9.872], [-3.986, 4.012, 9.92], [-4.026, 8.083, 9.922], [0.089, 9.94, 11.23], [-0.067, 5.85, 11.285], [-3.963, 6.126, 11.334], [-0.18, 1.967, 11.37], [-4.288, 10.137, 11.407], [-2.207, 7.918, 12.939], [-5.745, 3.389, 13.043], [-2.804, 4.311, 13.188], [1.423, 6.934, 13.52], [-1.749, 5.989, 13.643], [-2.145, 2.478, 13.648], [-4.07, 8.354, 13.697], [0.834, 3.524, 13.594], [-1.21, 9.527, 13.75], [-7.578, 3.947, 13.641], [-4.637, 4.898, 13.844], [2.025, 5.102, 14.175], [2.506, 8.541, 14.179], [-0.425, 7.564, 14.236], [-6.549, 5.629, 14.245], [-4.134, 8.549, 15.702], [0.82, 3.584, 15.641], [-1.186, 9.557, 15.75], [-2.165, 2.581, 15.666], [-4.683, 5.084, 15.808], [-3.499, 6.659, 16.407], [-6.587, 5.704, 16.361], [-0.5, 7.616, 16.327], [2.504, 8.664, 16.288], [-1.027, 4.182, 16.335], [-4.046, 3.136, 16.41], [2.0, 5.177, 16.303], [-3.07, 10.252, 16.348], [-2.95, 4.681, 17.025], [-5.924, 3.794, 17.057], [0.218, 5.756, 16.949], [3.075, 6.79, 16.99], [-1.577, 5.786, 17.631], [-2.365, 8.287, 17.031], [0.601, 9.229, 16.982], [-3.592, 6.856, 18.442], [-6.588, 5.824, 18.42], [-0.62, 7.813, 18.382], [2.426, 8.823, 18.357], [-2.95, 4.913, 19.065], [-5.966, 3.916, 19.101], [0.04, 5.861, 19.008], [3.094, 6.928, 19.042], [-0.451, 2.396, 19.012], [0.544, 9.424, 19.007], [-5.481, 7.446, 19.086], [-2.486, 8.502, 19.07], [-2.343, 3.035, 19.648], [-1.304, 10.054, 19.762], [0.658, 4.027, 19.748], [-4.356, 9.064, 19.744]]}, "structure_relaxed_in_r2scan": {"lattice_angstrom": [[4.002, 8.005, 0.0], [-8.005, 4.002, 0.0], [0.092, 0.893, 35.364]], "species": ["H", "H", "H", "H", "H", "H", "H", "H", "Zr", "Zr", "Zr", "Zr", "Zr", "Zr", "Zr", "Zr", "H", "H", "H", "H", "Te", "Te", "Te", "Te", "Te", "Be", "Be", "Be", "Be", "Be", "Te", "Te", "Te", "Te", "Te", "Be", "Be", "Be", "Be", "Be", "Te", "Te", "Te", "Te", "Te", "Be", "Be", "Be", "Be", "Be", "Te", "Te", "Te", "Te", "Te", "Be", "Be", "Be", "Be", "Be", "Te", "Te", "Te", "Te", "Te", "Be", "Be", "Be", "Be", "Be", "Te", "Te", "Te", "Te", "Te", "Be", "Be", "Be", "Be", "Be", "Te", "Te", "Te", "Te", "Te", "Be", "Be", "Be", "Be", "Be", "Te", "Te", "Te", "Te", "Te", "Be", "Be", "Be", "Be", "Be", "Te", "Te", "Te", "Te", "Te", "H", "H", "H", "Zr", "Zr", "Zr", "Zr", "Zr", "Zr", "Zr", "Zr", "H", "H", "H", "H", "H", "H", "H", "H", "H", "Zr", "Zr", "Zr", "Zr", "Zr", "Zr", "Zr", "Zr", "H", "H", "H", "H", "H", "H", "H", "H", "H", "H", "H", "Zr", "Zr", "Zr", "Zr", "Zr", "Zr", "Zr", "Zr", "H", "H", "H", "H"], "cartesian_positions_angstrom": [[1.073, 6.671, -15.694], [-1.972, 5.722, -15.573], [-4.956, 4.703, -15.507], [0.2, 8.734, -14.32], [-0.678, 1.803, -14.334], [-2.723, 7.655, -14.248], [-6.233, 3.213, -14.171], [-5.726, 6.639, -14.142], [0.91, 6.845, -13.71], [-2.615, 2.311, -13.809], [3.883, 7.886, -13.657], [-4.589, 8.27, -13.621], [0.364, 3.502, -13.662], [-2.017, 5.779, -13.575], [-5.018, 4.688, -13.478], [-1.684, 9.288, -13.607], [1.643, 4.972, -13.146], [-0.985, 7.501, -13.028], [-1.548, 3.845, -13.054], [2.016, 8.425, -12.98], [-4.001, 10.056, -11.395], [-4.012, 6.35, -11.332], [0.123, 1.799, -11.318], [-4.142, 2.479, -11.354], [0.001, 5.641, -11.178], [-1.972, 2.038, -9.994], [-1.989, 6.04, -9.909], [-2.058, 10.044, -9.907], [2.022, 5.945, -9.88], [-5.973, 5.995, -9.846], [1.968, 8.019, -8.567], [-1.984, 8.036, -8.507], [-2.032, 4.005, -8.506], [-5.976, 7.99, -8.435], [-6.013, 4.006, -8.445], [0.006, 8.012, -7.091], [3.965, 8.026, -7.09], [-0.016, 4.012, -7.079], [-3.974, 8.002, -7.055], [-4.004, 3.979, -7.056], [0.003, 9.993, -5.65], [-3.993, 5.995, -5.653], [-4.008, 10.018, -5.664], [-0.013, 2.01, -5.662], [-0.002, 6.011, -5.668], [2.001, 6.004, -4.245], [-2.001, 2.001, -4.245], [-2.001, 6.004, -4.245], [-2.001, 10.006, -4.245], [-6.004, 6.004, -4.245], [2.001, 8.005, -2.83], [-2.001, 4.002, -2.83], [-2.001, 8.005, -2.83], [-6.004, 4.002, -2.83], [-6.004, 8.005, -2.83], [-4.002, 8.005, -1.415], [0.0, 0.0, -1.415], [0.0, 4.002, -1.415], [0.0, 8.005, -1.415], [-4.002, 4.002, -1.415], [-4.002, 10.006, 0.0], [0.0, 2.001, 0.0], [0.0, 6.004, 0.0], [0.0, 10.006, 0.0], [-4.002, 6.004, 0.0], [-2.001, 6.004, 1.415], [-2.001, 10.006, 1.415], [-6.004, 6.004, 1.415], [2.001, 6.004, 1.415], [-2.001, 2.001, 1.415], [-2.001, 8.005, 2.83], [-6.004, 4.002, 2.83], [-6.004, 8.005, 2.83], [2.001, 8.005, 2.83], [-2.001, 4.002, 2.83], [0.0, 4.002, 4.245], [0.0, 8.005, 4.245], [-4.002, 4.002, 4.245], [-4.002, 8.005, 4.245], [4.002, 8.005, 4.245], [-0.008, 6.006, 5.662], [-0.005, 10.005, 5.665], [-3.999, 5.999, 5.663], [-3.987, 9.998, 5.655], [0.005, 2.002, 5.659], [2.012, 5.979, 7.044], [-2.0, 1.999, 7.066], [-5.996, 5.99, 7.075], [-2.007, 6.015, 7.095], [-1.997, 10.001, 7.098], [2.027, 7.968, 8.442], [-1.996, 3.998, 8.486], [-5.991, 7.992, 8.481], [-2.005, 8.016, 8.542], [-6.002, 4.006, 8.52], [0.067, 7.95, 9.872], [0.022, 3.936, 9.876], [-0.008, -0.015, 9.892], [-3.99, 3.989, 9.915], [-4.037, 8.049, 9.948], [0.11, 9.937, 11.217], [-0.005, 5.879, 11.306], [-3.988, 6.075, 11.318], [-0.166, 1.948, 11.35], [-4.216, 10.098, 11.438], [-2.192, 7.868, 12.924], [-5.755, 3.414, 13.001], [-2.757, 4.262, 13.127], [1.529, 6.787, 13.643], [-1.735, 5.953, 13.629], [-2.145, 2.441, 13.664], [-4.058, 8.257, 13.68], [0.804, 3.508, 13.546], [-1.29, 9.538, 13.684], [-7.576, 3.973, 13.655], [-4.571, 4.821, 13.868], [2.067, 4.951, 14.22], [2.496, 8.511, 14.181], [-0.389, 7.528, 14.167], [-6.509, 5.637, 14.228], [-4.143, 8.575, 15.67], [0.81, 3.611, 15.588], [-1.169, 9.586, 15.684], [-2.147, 2.587, 15.671], [-4.688, 5.093, 15.802], [-3.492, 6.679, 16.328], [-6.589, 5.73, 16.33], [-0.49, 7.69, 16.258], [2.513, 8.676, 16.301], [-1.037, 4.245, 16.317], [-4.04, 3.153, 16.401], [2.007, 5.197, 16.377], [-3.043, 10.258, 16.324], [-2.951, 4.708, 17.01], [-5.932, 3.826, 17.043], [0.194, 5.808, 16.939], [3.107, 6.816, 17.018], [-1.593, 5.811, 17.699], [-2.369, 8.291, 16.976], [0.626, 9.267, 16.966], [-3.651, 6.905, 18.38], [-6.619, 5.856, 18.372], [-0.616, 7.879, 18.317], [2.412, 8.853, 18.337], [-2.998, 5.019, 19.04], [-5.984, 3.957, 19.079], [0.018, 5.98, 19.006], [3.09, 6.988, 19.079], [-0.493, 2.495, 18.925], [0.51, 9.479, 18.988], [-5.519, 7.491, 19.036], [-2.505, 8.515, 19.015], [-2.386, 3.105, 19.563], [-1.389, 10.085, 19.733], [0.619, 4.086, 19.667], [-4.371, 9.07, 19.712]]}}, {"contact_face": "(100)", "contact_strains_percent": [4.1, -4.6], "area_angstrom2": 80.1, "formula": "H51Be40Te47Zr44", "electron_barrier_eV": 1.71, "hole_barrier_eV": 0.7, "interface_energy_J_per_m2": 0.23, "rough_electron_barriers_at_the_semiconductors_upper_and_lower_faces_from_the_field_in_its_middle_eV": [1.84, 1.58], "k_mesh": [6, 2, 1], "largest_force_eV_per_angstrom": 0.116, "relaxation_settled": true, "thickest_mixed_layer_angstrom": 0.7, "contact_atoms": 95, "contact_atoms_over_3.6_angstrom_from_the_semiconductors": 58, "structure_from_the_learned_potential": {"lattice_angstrom": [[4.002, 4.002, 0.0], [-12.007, 8.005, 0.0], [-4.147, -0.371, 40.606]], "species": ["Zr", "Zr", "Zr", "Zr", "H", "H", "Zr", "H", "H", "H", "H", "H", "H", "H", "H", "H", "Zr", "Zr", "Zr", "Zr", "H", "Zr", "H", "Te", "H", "H", "H", "H", "Zr", "Zr", "H", "H", "Zr", "H", "Zr", "Te", "Te", "Te", "Te", "Te", "Be", "Be", "Be", "Be", "Be", "Te", "Te", "Te", "Te", "Te", "Be", "Be", "Be", "Be", "Be", "Te", "Te", "Te", "Te", "Te", "Be", "Be", "Be", "Be", "Be", "Te", "Te", "Te", "Te", "Te", "Be", "Be", "Be", "Be", "Be", "Te", "Te", "Te", "Te", "Te", "Be", "Be", "Be", "Be", "Be", "Te", "Te", "Te", "Te", "Te", "Be", "Be", "Be", "Be", "Be", "Te", "Te", "Te", "Te", "Te", "Be", "Be", "Be", "Be", "Be", "Te", "Te", "Te", "Te", "Te", "Be", "Be", "Be", "Be", "Be", "Te", "Te", "Te", "Te", "Te", "Te", "Zr", "Zr", "Zr", "H", "H", "H", "H", "Zr", "Zr", "H", "H", "H", "H", "H", "H", "Zr", "Zr", "Zr", "H", "Zr", "Zr", "H", "H", "H", "H", "H", "H", "H", "H", "H", "Zr", "Zr", "Zr", "Zr", "Zr", "H", "Zr", "Zr", "Zr", "Zr", "Zr", "Zr", "Zr", "Zr", "Zr", "Zr", "H", "H", "H", "H", "H", "H", "H", "H", "H", "H", "Zr", "Zr", "Zr", "Zr", "Zr"], "cartesian_positions_angstrom": [[-6.393, 5.83, -17.002], [-3.22, 4.951, -16.967], [0.002, 4.202, -16.902], [3.264, 3.429, -16.83], [1.88, 5.004, -16.91], [-1.351, 5.762, -16.913], [-9.556, 6.676, -16.786], [1.375, 2.672, -16.842], [-1.882, 3.41, -16.905], [-4.491, 6.594, -16.849], [-5.126, 4.18, -16.877], [-4.281, 9.031, -16.823], [-10.858, 8.266, -16.785], [-7.412, 9.826, -16.704], [-7.641, 7.486, -16.692], [-0.504, 0.792, -15.215], [-1.433, 6.909, -15.257], [-2.038, 2.226, -15.255], [-4.422, 7.803, -15.203], [1.397, 1.547, -15.157], [-9.206, 7.902, -15.03], [-7.344, 8.725, -14.927], [-3.725, 2.843, -14.266], [-6.324, 5.71, -14.09], [-3.15, 6.637, -14.154], [-5.618, 8.733, -13.748], [-1.53, 5.49, -13.726], [1.584, 2.853, -13.58], [3.367, 3.79, -13.507], [-3.354, 4.66, -13.498], [1.855, 5.103, -13.514], [-10.649, 8.263, -13.477], [0.031, 4.184, -13.488], [-1.824, 3.356, -13.51], [-9.293, 6.704, -13.365], [-7.846, 9.694, -11.7], [-0.062, 1.987, -11.411], [0.034, 6.226, -11.346], [-3.972, 6.184, -11.179], [-8.007, 5.824, -11.044], [-10.075, 9.977, -10.034], [-2.01, 2.06, -9.94], [-1.951, 6.082, -9.887], [-6.028, 9.923, -9.859], [-5.929, 5.992, -9.816], [2.021, 3.978, -8.606], [-10.044, 8.004, -8.572], [-1.958, 4.034, -8.5], [-6.053, 7.987, -8.415], [-5.958, 4.013, -8.4], [3.978, 4.011, -7.119], [0.034, 3.987, -7.108], [-8.064, 7.998, -7.064], [-3.945, 4.008, -7.047], [-4.0, 8.013, -7.044], [0.002, 1.993, -5.68], [-8.021, 6.01, -5.647], [-8.019, 10.017, -5.681], [0.026, 5.987, -5.668], [-3.994, 6.007, -5.643], [-6.004, 10.006, -4.245], [-2.001, 6.004, -4.245], [-6.004, 6.004, -4.245], [2.001, 2.001, -4.245], [-2.001, 2.001, -4.245], [-10.006, 8.005, -2.83], [-2.001, 8.005, -2.83], [-6.004, 8.005, -2.83], [2.001, 4.002, -2.83], [-2.001, 4.002, -2.83], [-4.002, 8.005, -1.415], [0.0, 4.002, -1.415], [-4.002, 4.002, -1.415], [-8.005, 8.005, -1.415], [4.002, 4.002, -1.415], [-8.005, 6.004, 0.0], [0.0, 6.004, 0.0], [-4.002, 6.004, 0.0], [-8.005, 10.006, 0.0], [0.0, 2.001, 0.0], [-2.001, 6.004, 1.415], [2.001, 2.001, 1.415], [-2.001, 2.001, 1.415], [-6.004, 6.004, 1.415], [-6.004, 10.006, 1.415], [-2.001, 8.005, 2.83], [2.001, 4.002, 2.83], [-2.001, 4.002, 2.83], [-6.004, 8.005, 2.83], [-10.006, 8.005, 2.83], [0.0, 4.002, 4.245], [-8.005, 8.005, 4.245], [4.002, 4.002, 4.245], [-4.002, 4.002, 4.245], [-4.002, 8.005, 4.245], [0.004, 6.007, 5.664], [-8.008, 10.005, 5.67], [0.021, 2.006, 5.659], [-4.007, 5.995, 5.66], [-8.031, 6.0, 5.653], [-6.032, 5.979, 7.045], [-1.979, 2.029, 7.059], [-2.004, 6.001, 7.084], [-6.018, 9.979, 7.094], [2.01, 2.02, 7.099], [-2.06, 8.014, 8.477], [-10.008, 7.996, 8.499], [-6.031, 7.941, 8.493], [2.032, 4.058, 8.502], [-1.97, 3.997, 8.499], [-4.03, 4.036, 9.839], [-8.019, 7.932, 9.916], [0.015, 0.042, 9.936], [-4.059, 7.939, 9.94], [0.047, 4.086, 9.924], [-7.924, 9.965, 11.246], [0.268, 2.07, 11.312], [-0.268, 6.124, 11.281], [-4.002, 5.922, 11.36], [-8.17, 5.905, 11.368], [1.878, 4.554, 13.255], [-9.618, 9.82, 13.594], [-4.112, 3.976, 13.55], [-6.29, 9.55, 13.649], [-1.939, 7.104, 13.721], [-2.178, 4.627, 13.756], [-5.118, 7.907, 13.747], [-8.061, 8.525, 13.817], [-0.849, 3.064, 13.907], [-3.207, 8.667, 13.802], [-5.392, 5.44, 13.918], [-8.496, 6.098, 14.152], [-7.922, 10.636, 14.144], [-10.129, 7.739, 14.186], [0.557, 1.725, 14.348], [-4.202, 2.732, 15.296], [-2.122, 5.927, 15.413], [0.182, 0.133, 15.474], [-5.291, 6.723, 15.454], [-0.793, 4.271, 15.541], [-8.479, 7.461, 15.523], [1.04, 5.102, 15.813], [0.354, 1.406, 17.121], [-2.256, 4.677, 17.105], [-5.447, 5.482, 17.097], [-2.011, 7.094, 17.114], [-7.895, 11.007, 17.169], [-8.414, 8.674, 17.168], [0.956, 3.786, 17.306], [-5.196, 7.896, 17.137], [-8.662, 6.246, 17.164], [-3.322, 8.678, 17.109], [-4.137, 3.923, 17.103], [2.24, 2.199, 17.197], [-6.536, 9.444, 17.178], [-0.946, 3.023, 17.248], [-2.847, 2.337, 17.371], [0.252, 0.234, 18.823], [-8.532, 7.452, 18.814], [1.075, 5.024, 18.941], [-2.126, 5.866, 18.772], [-5.321, 6.662, 18.768], [-6.534, 9.463, 20.443], [-3.335, 8.648, 20.414], [2.277, 2.232, 20.514], [-0.929, 3.033, 20.501], [-4.127, 3.858, 20.425], [0.4, 1.443, 20.492], [-8.407, 8.665, 20.46], [-2.816, 2.279, 20.515], [-2.004, 7.072, 20.416], [-5.217, 7.866, 20.42], [-7.86, 11.056, 20.511], [-8.65, 6.236, 20.454], [0.956, 3.804, 20.552], [-2.241, 4.631, 20.405], [-5.456, 5.43, 20.397], [0.287, 0.271, 22.177], [-8.527, 7.451, 22.099], [1.085, 5.064, 22.145], [-2.131, 5.844, 22.044], [-5.337, 6.624, 22.046]]}, "structure_relaxed_in_r2scan": {"lattice_angstrom": [[4.002, 4.002, 0.0], [-12.007, 8.005, 0.0], [-4.249, -0.286, 40.56]], "species": ["Zr", "Zr", "Zr", "Zr", "H", "H", "Zr", "H", "H", "H", "H", "H", "H", "H", "H", "H", "Zr", "Zr", "Zr", "Zr", "H", "Zr", "H", "Te", "H", "H", "H", "H", "Zr", "Zr", "H", "H", "Zr", "H", "Zr", "Te", "Te", "Te", "Te", "Te", "Be", "Be", "Be", "Be", "Be", "Te", "Te", "Te", "Te", "Te", "Be", "Be", "Be", "Be", "Be", "Te", "Te", "Te", "Te", "Te", "Be", "Be", "Be", "Be", "Be", "Te", "Te", "Te", "Te", "Te", "Be", "Be", "Be", "Be", "Be", "Te", "Te", "Te", "Te", "Te", "Be", "Be", "Be", "Be", "Be", "Te", "Te", "Te", "Te", "Te", "Be", "Be", "Be", "Be", "Be", "Te", "Te", "Te", "Te", "Te", "Be", "Be", "Be", "Be", "Be", "Te", "Te", "Te", "Te", "Te", "Be", "Be", "Be", "Be", "Be", "Te", "Te", "Te", "Te", "Te", "Te", "Zr", "Zr", "Zr", "H", "H", "H", "H", "Zr", "Zr", "H", "H", "H", "H", "H", "H", "Zr", "Zr", "Zr", "H", "Zr", "Zr", "H", "H", "H", "H", "H", "H", "H", "H", "H", "Zr", "Zr", "Zr", "Zr", "Zr", "H", "Zr", "Zr", "Zr", "Zr", "Zr", "Zr", "Zr", "Zr", "Zr", "Zr", "H", "H", "H", "H", "H", "H", "H", "H", "H", "H", "Zr", "Zr", "Zr", "Zr", "Zr"], "cartesian_positions_angstrom": [[-6.4, 5.802, -17.016], [-3.161, 4.892, -16.94], [0.122, 4.178, -16.956], [3.381, 3.378, -16.772], [2.001, 4.961, -16.912], [-1.281, 5.678, -16.95], [-9.505, 6.622, -16.721], [1.484, 2.647, -16.791], [-1.759, 3.378, -16.944], [-4.509, 6.516, -16.831], [-5.084, 4.159, -16.872], [-4.241, 8.97, -16.822], [-10.773, 8.236, -16.689], [-7.35, 9.774, -16.645], [-7.618, 7.428, -16.637], [-0.444, 0.801, -15.216], [-1.426, 6.842, -15.316], [-1.97, 2.199, -15.289], [-4.474, 7.809, -15.196], [1.475, 1.541, -15.066], [-9.189, 7.89, -15.017], [-7.318, 8.69, -14.836], [-3.723, 2.491, -14.264], [-6.332, 5.606, -14.114], [-3.324, 6.035, -14.99], [-5.57, 8.738, -13.774], [-1.713, 5.548, -13.628], [1.556, 2.963, -13.594], [3.374, 3.866, -13.495], [-3.435, 4.458, -13.471], [1.844, 5.127, -13.547], [-10.627, 8.249, -13.44], [-0.043, 4.325, -13.581], [-1.807, 3.335, -13.57], [-9.265, 6.678, -13.376], [-7.788, 9.642, -11.882], [-0.117, 2.039, -11.409], [0.02, 6.243, -11.32], [-3.927, 6.27, -11.303], [-7.965, 5.89, -11.03], [-10.297, 10.01, -9.875], [-2.024, 2.099, -9.911], [-1.976, 6.123, -9.896], [-6.009, 9.95, -9.914], [-5.879, 6.052, -9.849], [1.988, 4.022, -8.561], [-10.074, 8.005, -8.558], [-1.979, 4.076, -8.491], [-6.038, 8.029, -8.436], [-5.953, 4.06, -8.425], [3.964, 4.014, -7.093], [0.0, 4.02, -7.083], [-8.052, 8.009, -7.08], [-3.963, 4.033, -7.045], [-3.993, 8.046, -7.058], [-0.005, 2.008, -5.676], [-8.018, 6.028, -5.65], [-8.022, 10.017, -5.678], [0.017, 6.013, -5.658], [-3.995, 6.033, -5.648], [-6.004, 10.006, -4.245], [-2.001, 6.004, -4.245], [-6.004, 6.004, -4.245], [2.001, 2.001, -4.245], [-2.001, 2.001, -4.245], [-10.006, 8.005, -2.83], [-2.001, 8.005, -2.83], [-6.004, 8.005, -2.83], [2.001, 4.002, -2.83], [-2.001, 4.002, -2.83], [-4.002, 8.005, -1.415], [0.0, 4.002, -1.415], [-4.002, 4.002, -1.415], [-8.005, 8.005, -1.415], [4.002, 4.002, -1.415], [-8.005, 6.004, 0.0], [0.0, 6.004, 0.0], [-4.002, 6.004, 0.0], [-8.005, 10.006, 0.0], [0.0, 2.001, 0.0], [-2.001, 6.004, 1.415], [2.001, 2.001, 1.415], [-2.001, 2.001, 1.415], [-6.004, 6.004, 1.415], [-6.004, 10.006, 1.415], [-2.001, 8.005, 2.83], [2.001, 4.002, 2.83], [-2.001, 4.002, 2.83], [-6.004, 8.005, 2.83], [-10.006, 8.005, 2.83], [0.0, 4.002, 4.245], [-8.005, 8.005, 4.245], [4.002, 4.002, 4.245], [-4.002, 4.002, 4.245], [-4.002, 8.005, 4.245], [0.01, 6.0, 5.651], [-8.007, 10.001, 5.671], [0.028, 1.999, 5.656], [-4.013, 5.992, 5.65], [-8.034, 5.996, 5.654], [-6.034, 5.966, 7.045], [-1.972, 1.999, 7.046], [-2.001, 5.985, 7.057], [-6.022, 9.962, 7.102], [2.014, 2.008, 7.107], [-2.051, 7.981, 8.449], [-10.008, 7.982, 8.51], [-6.033, 7.918, 8.5], [2.031, 4.045, 8.511], [-1.962, 3.973, 8.451], [-3.995, 3.996, 9.781], [-8.025, 7.883, 9.938], [0.021, 0.039, 9.951], [-4.042, 7.889, 9.931], [0.02, 4.074, 9.911], [-7.961, 9.946, 11.254], [0.223, 2.102, 11.352], [-0.34, 6.125, 11.24], [-3.955, 5.83, 11.305], [-8.114, 5.832, 11.359], [1.8, 4.717, 13.27], [-9.655, 9.965, 13.633], [-4.088, 4.02, 13.593], [-6.359, 9.593, 13.684], [-1.93, 7.175, 13.777], [-2.124, 4.597, 13.793], [-5.142, 7.964, 13.799], [-8.155, 8.664, 13.928], [-0.747, 3.055, 14.064], [-3.243, 8.751, 13.932], [-5.382, 5.487, 13.86], [-8.539, 6.236, 14.041], [-7.927, 10.807, 14.021], [-10.102, 7.764, 14.215], [0.527, 1.565, 14.199], [-4.17, 2.623, 15.311], [-2.135, 5.943, 15.414], [0.258, 0.114, 15.499], [-5.276, 6.748, 15.431], [-0.757, 4.343, 15.591], [-8.462, 7.462, 15.519], [1.132, 5.03, 15.926], [0.395, 1.418, 17.166], [-2.252, 4.679, 17.098], [-5.427, 5.506, 17.081], [-1.988, 7.126, 17.08], [-7.869, 11.009, 17.21], [-8.359, 8.685, 17.176], [0.964, 3.747, 17.422], [-5.157, 7.916, 17.121], [-8.638, 6.263, 17.167], [-3.297, 8.716, 17.107], [-4.127, 3.928, 17.057], [2.271, 2.189, 17.251], [-6.496, 9.471, 17.167], [-0.923, 3.031, 17.296], [-2.83, 2.369, 17.385], [0.257, 0.258, 18.846], [-8.511, 7.47, 18.807], [1.076, 5.069, 19.003], [-2.108, 5.892, 18.717], [-5.294, 6.684, 18.744], [-6.526, 9.484, 20.425], [-3.319, 8.656, 20.383], [2.3, 2.245, 20.566], [-0.898, 3.045, 20.554], [-4.101, 3.896, 20.359], [0.427, 1.452, 20.521], [-8.39, 8.677, 20.448], [-2.788, 2.328, 20.556], [-1.968, 7.102, 20.36], [-5.2, 7.893, 20.39], [-7.852, 11.085, 20.526], [-8.645, 6.241, 20.422], [0.975, 3.813, 20.584], [-2.215, 4.646, 20.356], [-5.456, 5.448, 20.365], [0.283, 0.288, 22.213], [-8.538, 7.451, 22.062], [1.112, 5.086, 22.184], [-2.104, 5.864, 21.975], [-5.353, 6.652, 22.005]]}}], "notes_on_the_results": {"notes": ["in cells 1, 2 and 3 the two interfaces together are rich in the semiconductor's anions, as the search could choose among a face's endings and add atoms; a real contact with fewer to draw on could have another barrier", "the search could add or remove atoms at the chemical potentials given, as if from a reservoir, and the interface energy includes what that gained; had the two crystals been their only source, with pure elements left over, the same cells would give 0.72 J/m², or less if those elements reacted in turn"]}, "run_times": ["structure search with the learned potential PET-MAD, 6 runs (142 to 195 atoms): 647 to 1,834 s each on 16 vCPUs (AMD EPYC).", "r²SCAN relaxation in our DFT code, 3 runs (156 to 192 atoms): 199 to 475 s each on 16 vCPUs (AMD EPYC, Intel Xeon).", "r²SCAN single point in our DFT code (192 atoms): 434 s on 60 vCPUs (Intel Xeon).", "r²SCAN single point in our DFT code, 2 runs (156 to 182 atoms): 169 to 174 s each on 16 vCPUs (AMD EPYC)."]}